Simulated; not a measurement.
{"material": "P-3m1 La₂O₃(0001) on R-3c InF₃(0001)", "family": "junctions of semiconductors and insulators", "design": {"substrate": "InF3", "film": "La2O3", "fit": 1}, "method": "One abrupt interface between two stoichiometric slabs in vacuum, at 0 K, with the film strained to the substrate. Indices are on the axes of each space group's standard setting. Each crystal was relaxed beforehand in r²SCAN+rVV10 in VASP. The learned potential PET-MAD ranked its faces and endings, and with D3 chose the arrangement, and but for magnetic metals and some other magnets set the film's thinning and inner displacements and each slab's far face, which DFT holds as they are. r²SCAN+rVV10 in our DFT code (PAW, 480 eV, dipole correction) relaxed up to 6 Å on each side of the interface, and the same atoms of each slab alone, for up to three pairs of endings. The values are those of the pair with the highest work of separation less the cost of its two cuts, which is the potential's less what the bare slabs gain in DFT. Band edges are those of the unstrained bulk crystals in HSE06, plus any spin–orbit shift from r²SCAN in VASP, lined up by the atoms' potentials in each slab's middle, and followed to the interface along any field there.", "check_against_measurements": {"summary": "The valence offsets were compared with published measurements on 103 pairs, whatever face was measured, and the conduction offsets on 40, many of them derived from measured gaps. They were 0.91 and 0.93 eV off (root mean square). Half of the valence offsets were within 0.38 eV, but 19 missed by over 1 eV, and the worst by 3.9 eV. Sorted afterwards, those with a face that is said to be made neutral by a partly filled plane, or with a warning of a field, did no better than predicting no change, and those with a gap of over 6 eV were about 1.2 eV off. The work and the dipole are unchecked. About a fifth of the library was added after this comparison: most of its magnets, ordered alloys and semimetals, every crystal of over 24 atoms, and those with Pr, Nd or a noble gas.", "properties": {"valence offset": {"bar": "missed, with a mean error in a change of 0.92 eV, against a bar of 0.35 and 1.76 for predicting no change", "least_change_taken_as_resolved": "0.95 eV"}, "conduction offset": {"bar": "missed, with a mean error in a change of 0.70 eV, against a bar of 0.35 and 1.42 for predicting no change", "least_change_taken_as_resolved": "0.95 eV"}}}, "known_limit": "Our DFT code often warns that a k-mesh, which is shifted off Γ, lacks the crystal's symmetry. For 107 bulk crystals with that warning, the HSE06 gaps were within 0.1 eV of VASP's. Its effect on the slabs is untested.", "warnings": ["Nothing tests how far the two crystals would react in time, or whether this interface could be grown. Other faces, endings or oxygen contents can give very different values."], "caution": "Some of these results are doubtful; see the notes after them.", "substrate": {"formula": "InF3", "space_group": "R-3c", "lattice_lengths_A": [5.083, 5.083, 14.821], "face": "(0001)", "cells_in_the_ending": 2, "outer_planes_before_relaxing": "In, F₆ at 1.2 Å, In₂ at 2.5 Å", "on_the_relaxed_bare_face": "each element's outermost atom lies at a depth of 0.0 Å for F and 0.8 Å for In", "hse06_gap_eV": 6.44, "r2scan_rvv10_gap_without_spin_orbit_coupling_eV": 5.04, "spin_orbit_coupling_included": true, "bare_ionisation_energy_eV": 11.16, "bare_electron_affinity_eV": 4.72}, "film": {"formula": "La2O3", "space_group": "P-3m1", "lattice_lengths_A": [3.924, 3.924, 6.077], "face": "(0001)", "cells_in_the_ending": 1, "outer_planes_before_relaxing": "O, La at 0.7 Å, O at 2.1 Å", "on_the_relaxed_bare_face": "each element's outermost atom lies at a depth of 0.0 Å for O and 0.7 Å for La", "note": "The lattice lengths are the unstrained crystal's, and the bare levels the strained film's.", "hse06_gap_eV": 5.27, "r2scan_rvv10_gap_without_spin_orbit_coupling_eV": 4.18, "spin_orbit_coupling_included": true, "bare_ionisation_energy_eV": 6.61, "bare_electron_affinity_eV": 1.34}, "fit": "7 cells of La₂O₃(0001) on 4 of InF₃(0001), with [5-4-10] along [1-210], in 89.5 Å² and 233 atoms; the film is strained by −2.1% and −2.1% in the plane and +2.7% along its normal", "values": {"valence_offset_eV": 3.82, "conduction_offset_eV": 2.65, "work_of_separation_J_per_m2": 1.15, "shortest_distance_across_A": 2.05, "interface_dipole_eV": -0.73, "alignment": "staggered (type II), with the lower conduction edge in InF₃ and the higher valence edge in La₂O₃"}, "standard_errors": {}, "definitions": {"valence_offset_eV": "The film's valence edge less the substrate's.", "conduction_offset_eV": "The film's conduction edge less the substrate's.", "work_of_separation_J_per_m2": "The energy to part the interface into two relaxed slabs, with the film still strained.", "shortest_distance_across_A": "The shortest distance between an atom of the substrate and one of the film.", "interface_dipole_eV": "How far joining raises the film's levels against the substrate's, from where a common vacuum level puts them."}, "search": ["the learned potential PET-MAD, with D3's dispersion, relaxed 32 placings, and has a work of separation of 1.45 J/m² for this one", "InF₃(0001) is made neutral by a partly filled outer plane, and ends, before relaxing and in 2 cells of its face, in In, F₆ at 1.2 Å, In₂ at 2.5 Å", "La₂O₃ ends, before relaxing and in one cell of its face, in O, La at 0.7 Å, O at 2.1 Å"], "other_endings": [], "bonding": "shortest distance across 2.05 Å (O–In, the film's atom first); contacts within 1.17 times their covalent radii and 0.7 Å of both atoms' shortest: O–In 4.5 per nm² at 2.05–2.18 Å, La–F 13.4 per nm² at 2.59–2.84 Å", "structure": {"cell_A": [[-10.165, 0.0, 0.0], [5.083, -8.804, 0.0], [0.0, 0.0, 50.4]], "symbols": "In F F F F F F In In F F F F F F In In F F F F F F In In F F F F F F In In F F F F F F In In F F F F F F In In F F F F F F In In F F F F F F In In F F F F F F In In F F F F F F In In F F F F F F In In F F F F F F In In F F F F F F In In F F F F F F In In F F F F F F In In F F F F F F In O La O La O O La O La O O La O La O O La O La O O La O La O O La O La O O La O La O O La O La O O La O La O O La O La O O La O La O O La O La O O La O La O O La O La O O La O La O O La O La O O La O La O O La O La O O La O La O O La O La O O La O La O", "substrate_atoms": 128, "positions_from_the_learned_potential_A": [[-4.9, -2.67, 8.18], [-2.79, -2.62, 7.42], [0.46, -3.31, 7.28], [-1.81, -5.17, 7.59], [-4.33, -6.94, 7.44], [-5.03, -4.46, 7.18], [2.29, -5.23, 7.28], [-2.24, -0.78, 8.13], [-6.12, -6.06, 8.03], [-0.73, -4.43, 9.82], [-3.57, -3.01, 9.8], [-0.91, -1.38, 9.68], [-6.06, -4.49, 9.53], [4.2, -7.34, 9.69], [-3.33, -5.94, 9.72], [-2.52, -4.42, 10.9], [2.53, -4.38, 10.95], [0.87, -4.37, 12.15], [0.81, -1.47, 12.15], [-1.67, -2.97, 12.15], [-4.21, -4.37, 12.15], [-1.74, -5.87, 12.15], [-4.21, -7.37, 12.15], [0.0, -2.93, 13.38], [-5.08, -2.93, 13.38], [-0.87, -1.5, 14.62], [-0.81, -4.4, 14.62], [-5.95, -7.3, 14.62], [-3.41, -5.9, 14.62], [-5.89, -4.4, 14.62], [-3.41, -2.9, 14.62], [-2.54, -1.47, 15.85], [-5.08, -5.87, 15.85], [-6.76, -5.83, 17.09], [-4.28, -7.34, 17.09], [0.87, -4.44, 17.09], [-1.67, -5.83, 17.09], [-1.74, -2.93, 17.09], [-4.21, -4.44, 17.09], [-7.62, -4.4, 18.32], [-2.54, -4.4, 18.32], [1.67, -2.97, 19.56], [-0.81, -1.47, 19.56], [-5.95, -4.37, 19.56], [-3.41, -2.97, 19.56], [-3.35, -5.87, 19.56], [-0.87, -4.37, 19.56], [0.01, -2.94, 20.72], [-5.13, -2.91, 20.81], [-4.25, -7.3, 21.99], [-4.57, -4.34, 22.29], [3.27, -5.87, 22.03], [-1.58, -3.06, 22.23], [0.82, -4.64, 21.65], [-2.01, -5.63, 22.02], [-5.16, -6.03, 23.33], [-2.32, -1.32, 23.24], [-5.66, -5.49, 25.32], [3.79, -7.57, 23.93], [-3.36, -5.95, 24.33], [0.3, -3.95, 24.01], [-2.94, -2.99, 24.43], [-0.84, -1.31, 24.66], [-1.73, -4.68, 23.88], [-2.36, -7.07, 8.18], [-0.25, -7.02, 7.42], [3.0, -7.72, 7.28], [-4.35, -0.77, 7.59], [-6.88, -2.54, 7.44], [-7.57, -0.06, 7.18], [-0.25, -0.82, 7.28], [0.3, -5.18, 8.13], [-8.66, -1.65, 8.03], [-3.27, -0.03, 9.82], [-1.03, -7.41, 9.8], [1.64, -5.78, 9.68], [-8.6, -0.09, 9.53], [1.66, -2.93, 9.69], [-5.87, -1.54, 9.72], [-5.06, -0.01, 10.9], [5.07, -8.78, 10.95], [3.41, -8.77, 12.15], [3.35, -5.87, 12.15], [0.87, -7.37, 12.15], [-1.67, -8.77, 12.15], [-4.28, -1.47, 12.15], [-6.76, -2.97, 12.15], [2.54, -7.34, 13.38], [-2.54, -7.34, 13.38], [1.67, -5.9, 14.62], [1.74, -8.8, 14.62], [-8.49, -2.9, 14.62], [-5.95, -1.5, 14.62], [-3.35, -8.8, 14.62], [-0.87, -7.3, 14.62], [0.0, -5.87, 15.85], [-7.62, -1.47, 15.85], [-9.3, -1.43, 17.09], [-6.82, -2.93, 17.09], [-1.67, -0.04, 17.09], [-4.21, -1.43, 17.09], [0.81, -7.34, 17.09], [-6.76, -0.04, 17.09], [-5.08, -8.8, 18.32], [0.0, -8.8, 18.32], [4.21, -7.37, 19.56], [1.74, -5.87, 19.56], [-3.41, -8.77, 19.56], [-0.87, -7.37, 19.56], [-5.89, -1.47, 19.56], [1.67, -8.77, 19.56], [2.56, -7.37, 20.67], [-2.53, -7.3, 20.77], [-6.84, -2.58, 22.03], [-1.36, -8.54, 22.01], [0.77, -1.78, 22.28], [1.22, -7.47, 22.28], [-1.61, -0.16, 21.74], [-4.11, -1.55, 22.13], [-8.04, -2.25, 23.79], [1.46, -5.64, 23.3], [-7.89, -0.16, 24.15], [-7.31, -4.26, 24.0], [-5.92, -1.89, 24.46], [-3.61, -0.26, 24.49], [-0.48, -6.49, 23.81], [1.72, -6.42, 25.15], [-0.65, -8.64, 23.92], [-4.1, -1.61, 43.22], [-0.47, -8.74, 42.54], [-6.28, -2.03, 40.98], [-4.11, -1.61, 39.44], [-0.47, -8.74, 38.74], [-4.1, -1.61, 36.97], [-0.47, -8.74, 36.28], [-6.29, -2.03, 34.74], [-4.1, -1.61, 33.2], [-0.48, -8.74, 32.51], [-4.08, -1.61, 30.66], [-0.54, -8.74, 30.05], [-6.61, -1.78, 28.33], [-4.37, -1.39, 26.81], [-0.7, -8.36, 25.93], [0.25, -6.64, 43.22], [-1.2, -4.97, 42.54], [-1.92, -7.06, 40.98], [0.25, -6.64, 39.44], [-1.2, -4.96, 38.74], [0.25, -6.64, 36.97], [-1.2, -4.96, 36.28], [-1.93, -7.06, 34.74], [0.25, -6.64, 33.2], [-1.2, -4.97, 32.51], [0.31, -6.63, 30.69], [-1.21, -4.93, 30.07], [-1.97, -6.94, 28.42], [0.1, -6.48, 27.14], [-1.39, -4.85, 25.92], [3.88, -7.9, 43.22], [2.43, -6.22, 42.54], [1.71, -8.32, 40.98], [3.88, -7.9, 39.44], [2.43, -6.22, 38.74], [3.88, -7.9, 36.97], [2.43, -6.22, 36.28], [1.7, -8.32, 34.74], [3.88, -7.9, 33.2], [2.43, -6.22, 32.51], [3.84, -7.98, 30.65], [2.51, -6.24, 29.95], [0.94, -8.37, 28.28], [3.63, -7.8, 26.4], [2.49, -6.16, 27.55], [-0.47, -2.87, 43.22], [-1.93, -1.19, 42.54], [-2.65, -3.29, 40.98], [-0.48, -2.87, 39.44], [-1.93, -1.19, 38.74], [-0.47, -2.87, 36.97], [-1.93, -1.19, 36.28], [-2.65, -3.29, 34.74], [-0.47, -2.87, 33.2], [-1.93, -1.19, 32.51], [-0.51, -2.82, 30.8], [-1.93, -1.28, 29.85], [-2.45, -3.54, 28.61], [-0.58, -2.77, 26.89], [-2.12, -1.07, 27.18], [-7.01, -4.13, 43.22], [-8.46, -2.45, 42.54], [0.98, -4.54, 40.98], [-7.01, -4.13, 39.44], [-8.46, -2.45, 38.74], [-7.01, -4.13, 36.97], [-8.46, -2.45, 36.28], [0.98, -4.54, 34.74], [-7.01, -4.13, 33.2], [-8.46, -2.45, 32.51], [-6.99, -4.14, 30.65], [-8.5, -2.42, 30.0], [0.71, -4.19, 28.29], [-7.1, -4.03, 26.89], [-8.48, -2.39, 25.8], [-3.38, -5.38, 43.22], [-4.83, -3.71, 42.54], [-5.55, -5.8, 40.98], [-3.38, -5.39, 39.44], [-4.83, -3.71, 38.74], [-3.38, -5.38, 36.97], [-4.83, -3.71, 36.28], [-5.56, -5.8, 34.74], [-3.38, -5.38, 33.2], [-4.83, -3.71, 32.51], [-3.35, -5.4, 30.84], [-4.76, -3.77, 29.95], [-5.22, -5.77, 28.78], [-3.54, -5.39, 27.01], [-4.91, -3.55, 27.08], [-7.73, -0.35, 43.22], [-4.1, -7.48, 42.54], [0.26, -0.77, 40.98], [-7.74, -0.36, 39.44], [-4.1, -7.48, 38.74], [-7.73, -0.35, 36.97], [-4.1, -7.48, 36.28], [0.25, -0.77, 34.74], [-7.74, -0.35, 33.2], [-4.11, -7.48, 32.51], [-7.78, -0.34, 30.81], [-4.13, -7.47, 30.0], [0.47, -1.01, 28.48], [-7.92, -0.29, 26.93], [-4.36, -7.53, 26.55]], "relaxed_positions_A": [[-4.9, -2.67, 8.18], [-2.79, -2.62, 7.42], [0.46, -3.31, 7.28], [-1.81, -5.17, 7.59], [-4.33, -6.94, 7.44], [-5.03, -4.46, 7.18], [2.29, -5.23, 7.28], [-2.24, -0.78, 8.13], [-6.12, -6.06, 8.03], [-0.73, -4.43, 9.82], [-3.57, -3.01, 9.8], [-0.91, -1.38, 9.68], [-6.06, -4.49, 9.53], [4.2, -7.34, 9.69], [-3.33, -5.94, 9.72], [-2.52, -4.42, 10.9], [2.53, -4.38, 10.95], [0.87, -4.37, 12.15], [0.81, -1.47, 12.15], [-1.67, -2.97, 12.15], [-4.21, -4.37, 12.15], [-1.74, -5.87, 12.15], [-4.21, -7.37, 12.15], [0.0, -2.93, 13.38], [-5.08, -2.93, 13.38], [-0.87, -1.5, 14.62], [-0.81, -4.4, 14.62], [-5.95, -7.3, 14.62], [-3.41, -5.9, 14.62], [-5.89, -4.4, 14.62], [-3.41, -2.9, 14.62], [-2.54, -1.47, 15.85], [-5.08, -5.87, 15.85], [-6.76, -5.83, 17.09], [-4.28, -7.34, 17.09], [0.87, -4.44, 17.09], [-1.67, -5.83, 17.09], [-1.74, -2.93, 17.09], [-4.21, -4.44, 17.09], [-7.62, -4.4, 18.32], [-2.54, -4.4, 18.32], [1.67, -2.97, 19.56], [-0.81, -1.47, 19.56], [-5.95, -4.37, 19.56], [-3.41, -2.97, 19.56], [-3.35, -5.87, 19.56], [-0.87, -4.37, 19.56], [-0.01, -2.94, 20.77], [-5.11, -2.9, 20.92], [-4.25, -7.35, 21.97], [-4.62, -4.51, 22.26], [3.29, -6.01, 22.18], [-1.5, -3.0, 22.28], [0.96, -4.55, 21.65], [-1.96, -5.62, 21.95], [-5.13, -6.17, 23.43], [-2.18, -1.11, 23.67], [-5.7, -5.43, 25.31], [3.95, -7.78, 24.14], [-3.28, -5.93, 24.3], [0.31, -4.01, 23.99], [-3.02, -3.01, 24.38], [-0.26, -1.63, 24.22], [-1.75, -4.58, 23.8], [-2.36, -7.07, 8.18], [-0.25, -7.02, 7.42], [3.0, -7.72, 7.28], [-4.35, -0.77, 7.59], [-6.88, -2.54, 7.44], [-7.57, -0.06, 7.18], [-0.25, -0.82, 7.28], [0.3, -5.18, 8.13], [-8.66, -1.65, 8.03], [-3.27, -0.03, 9.82], [-1.03, -7.41, 9.8], [1.64, -5.78, 9.68], [-8.6, -0.09, 9.53], [1.66, -2.93, 9.69], [-5.87, -1.54, 9.72], [-5.06, -0.01, 10.9], [5.07, -8.78, 10.95], [3.41, -8.77, 12.15], [3.35, -5.87, 12.15], [0.87, -7.37, 12.15], [-1.67, -8.77, 12.15], [-4.28, -1.47, 12.15], [-6.76, -2.97, 12.15], [2.54, -7.34, 13.38], [-2.54, -7.34, 13.38], [1.67, -5.9, 14.62], [1.74, -8.8, 14.62], [-8.49, -2.9, 14.62], [-5.95, -1.5, 14.62], [-3.35, -8.8, 14.62], [-0.87, -7.3, 14.62], [0.0, -5.87, 15.85], [-7.62, -1.47, 15.85], [-9.3, -1.43, 17.09], [-6.82, -2.93, 17.09], [-1.67, -0.04, 17.09], [-4.21, -1.43, 17.09], [0.81, -7.34, 17.09], [-6.76, -0.04, 17.09], [-5.08, -8.8, 18.32], [0.0, -8.8, 18.32], [4.21, -7.37, 19.56], [1.74, -5.87, 19.56], [-3.41, -8.77, 19.56], [-0.87, -7.37, 19.56], [-5.89, -1.47, 19.56], [1.67, -8.77, 19.56], [2.56, -7.4, 20.72], [-2.54, -7.3, 20.79], [-6.79, -2.6, 22.11], [-1.42, -8.57, 21.98], [1.0, -1.66, 22.01], [1.02, -7.28, 22.06], [-1.71, -0.13, 21.89], [-3.92, -1.71, 22.09], [-8.26, -2.2, 23.82], [1.44, -5.66, 23.32], [-8.06, -0.07, 24.15], [-7.42, -4.2, 24.09], [-6.14, -1.81, 24.57], [-3.96, -0.13, 24.12], [-0.53, -6.45, 23.87], [1.76, -6.58, 25.09], [-0.89, -8.56, 23.96], [-4.22, -1.38, 43.14], [-0.59, -8.51, 42.46], [-6.39, -1.8, 40.9], [-4.22, -1.38, 39.36], [-0.59, -8.5, 38.66], [-4.22, -1.38, 36.89], [-0.59, -8.5, 36.2], [-6.4, -1.8, 34.66], [-4.22, -1.38, 33.12], [-0.59, -8.51, 32.43], [-4.25, -1.42, 30.63], [-0.6, -8.54, 29.95], [-6.66, -1.66, 28.34], [-4.3, -1.28, 26.67], [-0.77, -8.29, 25.99], [0.14, -6.41, 43.14], [-1.32, -4.73, 42.46], [-2.04, -6.83, 40.9], [0.13, -6.41, 39.36], [-1.32, -4.73, 38.66], [0.14, -6.41, 36.89], [-1.32, -4.73, 36.2], [-2.05, -6.83, 34.66], [0.14, -6.41, 33.12], [-1.32, -4.73, 32.43], [0.18, -6.42, 30.51], [-1.3, -4.67, 29.96], [-1.98, -6.74, 28.33], [0.06, -6.32, 27.03], [-1.39, -4.74, 25.88], [3.77, -7.67, 43.14], [2.31, -5.99, 42.46], [1.59, -8.08, 40.9], [3.76, -7.67, 39.36], [2.31, -5.99, 38.66], [3.77, -7.67, 36.89], [2.32, -5.99, 36.2], [1.59, -8.08, 34.66], [3.77, -7.67, 33.12], [2.31, -5.99, 32.43], [3.76, -7.7, 30.6], [2.39, -6.0, 29.9], [1.37, -8.44, 28.26], [3.7, -7.63, 26.74], [2.29, -5.93, 27.46], [-0.59, -2.64, 43.14], [-2.04, -0.96, 42.46], [-2.76, -3.05, 40.9], [-0.59, -2.64, 39.36], [-2.04, -0.96, 38.66], [-0.59, -2.64, 36.89], [-2.04, -0.96, 36.2], [-2.77, -3.05, 34.66], [-0.59, -2.64, 33.12], [-2.04, -0.96, 32.43], [-0.6, -2.6, 30.72], [-2.08, -1.01, 29.91], [-2.5, -3.02, 28.38], [-0.65, -2.59, 26.78], [-2.15, -0.9, 25.83], [-7.12, -3.89, 43.14], [-8.58, -2.22, 42.46], [0.87, -4.31, 40.9], [-7.13, -3.89, 39.36], [-8.58, -2.22, 38.66], [-7.12, -3.89, 36.89], [-8.58, -2.22, 36.2], [0.86, -4.31, 34.66], [-7.13, -3.89, 33.12], [-8.58, -2.22, 32.43], [-7.12, -3.89, 30.53], [-8.62, -2.21, 29.94], [0.57, -4.01, 28.28], [-7.1, -3.88, 26.84], [-8.53, -2.28, 25.89], [-3.49, -5.15, 43.14], [-4.95, -3.47, 42.46], [-5.67, -5.57, 40.9], [-3.5, -5.15, 39.36], [-4.95, -3.47, 38.66], [-3.49, -5.15, 36.89], [-4.95, -3.47, 36.2], [-5.68, -5.57, 34.66], [-3.49, -5.15, 33.12], [-4.95, -3.47, 32.43], [-3.48, -5.12, 30.65], [-4.93, -3.5, 29.84], [-5.43, -5.65, 28.58], [-3.56, -5.22, 26.9], [-4.92, -3.39, 27.01], [-7.85, -0.12, 43.14], [-4.22, -7.25, 42.46], [0.14, -0.54, 40.9], [-7.85, -0.12, 39.36], [-4.22, -7.25, 38.66], [-7.85, -0.12, 36.89], [-4.22, -7.25, 36.2], [0.13, -0.54, 34.66], [-7.85, -0.12, 33.12], [-4.22, -7.25, 32.43], [-7.87, -0.11, 30.62], [-4.23, -7.2, 29.96], [0.01, -0.68, 28.24], [-7.96, -0.17, 26.91], [-4.27, -7.33, 26.43]], "largest_force_eV_per_A": 0.078}, "notes_on_the_results": {"warnings": ["InF₃'s bare levels, and so the dipole, are those of its partly filled plane, and may be far from a real surface's. So may the line-up, where the crystals hardly bond.", "The joined cell has rearranged, moving an atom of In in InF₃ by 2.1 Å and an atom of O in La₂O₃ by 1.3 Å, and another search could end elsewhere.", "Alone, the slab of InF₃ has rearranged, moving an atom of In by 2.2 Å. Its bare levels are that slab's, and the work is measured against it.", "The calculated cell of InF₃ differs in shape from its measured one by over 5%, so the fit and the strains may not be the real crystal's."]}, "run_times": ["structure search with the learned potential PET-MAD and D3 (233 atoms): 1,102 s on 16 vCPUs (AMD EPYC).", "r²SCAN+rVV10 potentials and edges of a bulk crystal in our DFT code, 2 runs (5 to 8 atoms): 6 to 10 s each on 16 vCPUs (AMD EPYC).", "HSE06 band edges of a bulk crystal in our DFT code, 2 runs (5 to 8 atoms): 7 to 8 s each on 16 vCPUs (AMD EPYC, Intel Xeon).", "r²SCAN+rVV10 relaxation of a slab in our DFT code, 3 runs (105 to 233 atoms): 36 to 1,462 s each on 16 vCPUs (AMD EPYC).", "r²SCAN+rVV10 single point of a slab in our DFT code (233 atoms): 496 s on 60 vCPUs (Intel Xeon).", "r²SCAN+rVV10 single point of a slab in our DFT code, 2 runs (105 to 128 atoms): 81 to 111 s each on 16 vCPUs (AMD EPYC, Intel Xeon)."]}